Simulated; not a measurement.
{"reaction": "Pt(vtms)(CO)3 → Pt(CO)3 + SiMe3(vinyl)", "what": "Loss of vtms from tricarbonyl(vinyltrimethylsilane)platinum as a neutral molecule, in the gas", "ligands": {"vtms": "vinyltrimethylsilane", "CO": "carbonyl"}, "about": "Each species is calculated as one uncharged molecule in vacuum, in its lowest form found, whatever its form in a real solid, liquid or vapour. Molecules are chosen to fill series, and some have never been made.", "series": ["Loss of L from Pt(CO)3L as a neutral molecule, in the gas"], "method": {"program": "The DFT code, in Gaussian basis sets, with all electrons and scalar relativity (X2C).", "structures": "Shapes, conformers and spins were searched with the learned potential OrbMol-v2. The lowest few of each spin were then relaxed in PBE0-D3(BJ), which also gave the harmonic vibrations. That used x2c-TZVPPall on C and H, and the energies' basis on other atoms.", "energies": "Single points on those structures, each with a search for lower electronic states, in x2c-TZVPPall (quadruple zeta from K on) with added diffuse functions, and with no counterpoise correction. Open shells are unrestricted, and so is a singlet where that lowers it. Each species has the spin that is lowest in ωB97M-V, which is the main method. ωB97M(2) is a double hybrid.", "CCSD(T)": "On restricted Hartree–Fock orbitals, in x2c-TZVPPall, plus MP2's change on going to x2c-QZVPPall with added diffuse functions. Hf to Hg instead have cc-pwCVTZ-PP and cc-pwCVQZ-PP, with core potentials. The valence is correlated, with any shells just under it, and the rest is frozen. It isn't extrapolated to a complete basis.", "thermal_terms": "An ideal gas at 1 bar, of rigid rotors with PBE0-D3(BJ)'s unscaled harmonic vibrations. The entropy of modes under about 100 cm⁻¹ is damped by Grimme's formula. Only one conformer counts, so entropies and free energies of floppy molecules are rough. All the methods share these terms, and the spin–orbit shift.", "charges_and_bond_orders": "Intrinsic charges and spin populations come from the DFT code's own form of intrinsic atomic orbitals, and bond orders are Wiberg–Mayer indices in similar orbitals.", "spin_orbit_coupling": "Its shift is that of self-consistent two-component PBE0, in a triple-zeta basis with spin–orbit core potentials on heavy atoms. A light degenerate radical has its first-order lowering instead, and a free F, Cl or Br atom has its hydride's shift plus that lowering (an atom's from the DFT code's built-in PBE atom)."}, "check_against_measurements": "This reaction counts as unchecked, as the check had too few cases like it. On 25 measured binding enthalpies of neutral ligands (mostly CO on transition metals, and amines and ethers on group 13), ωB97M-V is off by a mean of 13 kJ/mol (12%), and misses the marks that were set beforehand.", "check_of_the_search": "Of 139 random reactions that were searched again, with 2.5 times the effort and other random starts, 0 of 263 species and 2 of 32 saddles came out over 4 kJ/mol lower. The largest fall in a barrier was 41 kJ/mol (13%). The reaction enthalpies moved by a mean of 0.1 kJ/mol (0.04%). That leaves out 1 whose repeat hadn't ended.", "products_less_reactants": {"enthalpy_at_298_K_kJ_per_mol": {"ωB97M-V": 38.3, "PBE0-D3(BJ)": 43.7, "r²SCAN-D4": 44.3, "ωB97M(2)": 52.6, "CCSD(T)": 40.1}, "agreement": "The 5 values agree on its sign. They span 14 kJ/mol, or 37% of ωB97M-V's.", "its_parts_kJ_per_mol": {"ωB97M-V electronic energy": 43.3, "spin–orbit shift": 1.1, "PBE0-D3(BJ) zero-point energy": -6.0, "heating to 298 K": -0.1}, "PBE0-D3(BJ)_entropy_at_298_K_J_per_mol_K": 173, "ωB97M-V_Gibbs_energy_at_1_bar_kJ_per_mol": {"298 K": -13, "500 K": -51, "700 K": -88}, "D3(BJ)_dispersion's_part_of_PBE0's_value_kJ_per_mol": 26.0}, "the_broken_bond_in_PBE0-D3(BJ)": {"ligand": "vtms", "binds": "by 2 of its 2 possible donor atoms", "distances_Å": {"Pt–C": [2.313, 2.342]}, "sum_of_those_bonds'_orders": 0.51, "ligand's_intrinsic_charge_e": -0.13, "ligand's_Bader_charge_e": 0.06, "electronic_energy_to_part_the_unrelaxed_fragments_kJ_per_mol": 131, "their_relaxation_afterwards_kJ_per_mol": {"the rest": -60, "the ligand": -22}}, "ceilings_on_the_rate": {"method": "A rough ceiling, as no path was searched: the equilibrium constant, times the rate at which the two products would rejoin if every collision of hard spheres 5 Å across did so, and at most kT/h. A barrier to rejoining, a change of spin or the need to line up makes the real rate lower, perhaps by powers of ten. It's the forward rate alone, in the high-pressure limit, so a small molecule at a reactor's pressure can be far slower, and a surface far faster. The rates aren't checked against measurements, and an error of 10 kJ/mol changes one 8-fold at 300 °C. The methods share their entropies, whose error can be tenfold too, and isn't in the spread.", "200 °C": "In every method it's at the cap that kT/h sets, 10^13.0 per s, so the energies don't limit it.", "300 °C": "In every method it's at the cap that kT/h sets, 10^13.1 per s, so the energies don't limit it.", "400 °C": "In every method it's at the cap that kT/h sets, 10^13.1 per s, so the energies don't limit it."}, "species": [{"species": "Pt(vtms)(CO)3", "name": "tricarbonyl(vinyltrimethylsilane)platinum", "formula": "C8H12O3PtSi", "spin": "singlet", "starts_relaxed": {"by the learned potential": 32, "by DFT, until clearly higher": 3}, "in_PBE0-D3(BJ)": {"bonds_to_the_centre": [{"ligand": "vtms", "count": 1, "binds": "by 2 of its 2 possible donor atoms", "distances_Å": {"Pt–C": [2.313, 2.342]}, "sum_of_those_bonds'_orders": 0.51, "ligand's_intrinsic_charge_e": -0.13}, {"ligand": "CO", "count": 2, "distances_Å": {"Pt–C": 1.937}, "bond_order": 0.74, "relaxed_force_constant_N_per_m": 214, "ligand's_intrinsic_charge_e": -0.24}, {"ligand": "CO", "count": 1, "distances_Å": {"Pt–C": 1.921}, "bond_order": 0.75, "relaxed_force_constant_N_per_m": 254, "ligand's_intrinsic_charge_e": -0.22}], "angles_degrees": {"C–Pt–C": [108, 112, 116], "C–Pt–vtms": [104, 105, 112]}, "centre's_charge_e": {"intrinsic": 0.82, "Bader": 0.3}, "dipole_moment_D": 2.49, "highest_filled_level_eV": -6.93, "orbital_gap_eV": 6.0, "zero_point_energy_kJ_per_mol": 469.5, "entropy_at_298_K_J_per_mol_K": 590, "strongest_harmonic_infrared_bands_[cm⁻¹,km/mol]": [[855, 139], [866, 181], [1277, 60], [2112, 2033], [2161, 387]], "atoms_Å": "Pt 0.000 0.000 0.000; C -0.553 -1.435 1.728; C 0.312 -2.137 0.906; Si 2.103 -2.515 1.334; C 3.244 -2.225 -0.117; C 2.144 -4.335 1.787; C 2.637 -1.499 2.811; H -1.625 -1.577 1.667; H -0.196 -0.972 2.640; H -0.157 -2.780 0.164; H 2.883 -2.734 -1.014; H 4.242 -2.611 0.104; H 3.335 -1.163 -0.347; H 1.487 -4.545 2.634; H 1.821 -4.958 0.949; H 3.156 -4.645 2.060; H 1.997 -1.683 3.677; H 3.655 -1.779 3.092; H 2.638 -0.427 2.609; C 1.115 1.231 0.996; O 1.761 2.012 1.514; C -1.830 0.542 -0.275; O -2.895 0.889 -0.471; C 0.756 -0.424 -1.714; O 1.185 -0.640 -2.746"}}, {"species": "Pt(CO)3", "name": "tricarbonylplatinum", "formula": "C3O3Pt", "spin": "singlet", "starts_relaxed": {"by the learned potential": 16, "by DFT, until clearly higher": 4}, "in_PBE0-D3(BJ)": {"bonds_to_the_centre": [{"ligand": "CO", "count": 3, "distances_Å": {"Pt–C": 1.922}, "bond_order": 0.76, "relaxed_force_constant_N_per_m": 251, "ligand's_intrinsic_charge_e": -0.17}], "angles_degrees": {"C–Pt–C": [120]}, "centre's_charge_e": {"intrinsic": 0.5, "Bader": 0.29}, "dipole_moment_D": 0.0, "highest_filled_level_eV": -7.8, "orbital_gap_eV": 4.86, "zero_point_energy_kJ_per_mol": 61.3, "entropy_at_298_K_J_per_mol_K": 369, "strongest_harmonic_infrared_bands_[cm⁻¹,km/mol]": [[377, 198], [469, 6], [523, 27], [2130, 2615]], "atoms_Å": "Pt 0.000 0.000 0.000; C 0.882 -1.120 -1.288; O 1.405 -1.782 -2.048; C 0.048 1.911 -0.196; O 0.077 3.040 -0.310; C -0.927 -0.791 1.485; O -1.476 -1.261 2.361"}}, {"species": "SiMe3(vinyl)", "name": "vinyltrimethylsilane", "formula": "C5H12Si", "smiles": "C=C[Si](C)(C)C", "spin": "singlet"}], "run_times": ["search over shapes, conformers and spins, with the learned potential OrbMol-v2, 3 runs (7 to 25 atoms): 28 to 304 s each on 4 vCPUs (AMD EPYC).", "PBE0-D3(BJ) relaxations and vibrations, in the DFT code (25 atoms): 1,000 s on 16 vCPUs (AMD EPYC).", "single points in four functionals, with PBE0's charges and bond orders, in the DFT code (25 atoms): 178 s on 16 vCPUs (AMD EPYC).", "PBE0-D3(BJ) relaxations and vibrations, in the DFT code (7 atoms): 726 s on 4 vCPUs (AMD EPYC).", "single points in four functionals, with PBE0's charges and bond orders, in the DFT code (7 atoms): 111 s on 4 vCPUs (AMD EPYC).", "PBE0-D3(BJ) relaxations and vibrations, in the DFT code (18 atoms): 46 s on 8 vCPUs (AMD EPYC).", "single points in four functionals, with PBE0's charges and bond orders, in the DFT code (18 atoms): 44 s on 8 vCPUs (AMD EPYC).", "PBE0 single points without and with spin–orbit coupling, in the DFT code (25 atoms): 53 s on 8 vCPUs (AMD EPYC).", "CCSD(T) in a triple-zeta basis, and MP2 in a quadruple-zeta one, in the DFT code (25 atoms): 70 s on one H200.", "PBE0 single points without and with spin–orbit coupling, in the DFT code, 2 runs (7 to 18 atoms): 8 to 13 s each on 4 vCPUs (AMD EPYC).", "CCSD(T) in a triple-zeta basis, and MP2 in a quadruple-zeta one, in the DFT code, 2 runs (7 to 18 atoms): 72 to 98 s each on 16 vCPUs (AMD EPYC).", "PBE0-D3(BJ) single points of the two unrelaxed fragments, in the DFT code (7 atoms): 14 s on 8 vCPUs (AMD EPYC)."]}